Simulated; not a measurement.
{"material": "amorphous Al₂O₃", "defect": "interstitial F", "method": "These results are calculated by density functional theory, in the hybrid HSE06 unless a key names another functional. The film is modelled by 6 periodic cells, with no surface, which were chosen from 8 for a low energy and a wide gap. First the learned potential PET-MAD-S 1.6 quenched them from the melt at about 60 K/ps, with springs to keep hot anions from pairing. r²SCAN then aged each by keeping whichever of over 100 local disturbances lowered it, and r²SCAN+rVV10 relaxed it to zero stress. Plain r²SCAN then relaxed its atoms once more. Each site is a random hollow of a cell. The film only relaxes about the defect, and isn't melted or annealed with it, so an impurity that was there during growth may be bonded otherwise. The search can move the defect by a bond or more, and to another place at each charge. Our plane-wave PAW DFT code relaxed each charge at fixed volume and spin, first in r²SCAN (500 eV) from distorted starts and from the neighbouring charges' structures, and then in HSE06 (450 eV) from the best of those, at the k-point (¼, ¼, ¼), with Γ too for the band edges. Spin–orbit coupling and zero-point motion are left out. Charged cells have Kumagai and Oba's correction, and vertical levels that of Gake et al., both in our own code, with the film's dielectric constants from perturbation theory in r²SCAN, at Γ in one to three of its cells.", "known_error": "In our tests, mostly on vacancies, H and main-group guests in oxides and nitrides, a site's thermodynamic level in HSE06 moved by 0.05 eV in VASP at the same structures (root mean square), by 0.2 in a cell four times as large, and by 0.2 with 60% more starts, which moved a mean of six sites by 0.1. Most hardly moved, and a few by 1 eV or more. Those starts moved HSE06's vertical levels by 0.4 eV, and formation energies in both HSE06 and r²SCAN by 0.2, apart from two sites in Si₃N₄. Where we compared them, HSE06's gaps of such cells lay from about 1.5 eV under measured ones (SiO₂ and AlN) to about 1 over (Nb₂O₅), so whether a level near an edge is in a real film's gap isn't settled.", "check_against_measurements": "In HSE06, eleven vertical levels in amorphous oxides were 0.9 eV from measured absorption, photoemission and detrapping energies (root mean square), which misses our bar of 0.6, though an absorption also has the attraction that these leave out. The error in a change was 1.2 eV, against 2.1 for predicting none. HSE06's thermodynamic levels in two silicate glasses failed against redox potentials in melts: under 80% of pairs were in order, and changes were worse than predicting none. A melt compensates each charge and these cells don't, and the errors follow the defect's charge, by about 1 eV for each unit.", "definitions": "A level is the Fermi level at which two relaxed charges are equal in energy, whatever barrier lies between them. A vertical level keeps the atoms of its first charge, and has no attraction between electron and hole. Each method's edges are its own highest filled and lowest empty levels of the same cell with nothing added. They can be tail states, and they and the film's own traps can lie on the miscoordinated atoms that a fast quench leaves. U is the level at which a charge gains an electron less that at which it loses one. It is given only at sites where every carrier is on or beside the defect, so its mean needn't be the difference of the mean levels. A carrier counts as spread if under about half of it lies in a sphere of 15 atoms' volume. So small a cell can't hold a shallow, hydrogen-like state. A state with no unpaired electron is spin-restricted. Each method has its own state of each charge, which is the lowest that it found, except that one with a spread carrier has to be 0.7 eV lower to count, and one with a carrier trapped elsewhere 0.5 eV. Charges that weren't tried can be lower, as the film itself can trap further carriers. A bond is any contact within 0.45 Å of the covalent radii's sum that no third atom bridges at over 80°. Formation energies have the Fermi level at the method's own valence edge, and exchange atoms with F₂ molecules. They leave out what the glass itself gained, where undoing the defect shows a gain. An atom's spin or share is that in its Voronoi cell.", "charges_tried": ["0", "−1"], "site": "2 of 6", "place_angstrom": [0.69, 0.61, 3.62], "the_host_cells_atoms_by_number_of_bonds_in_r2scan": {"Al": {"4": 15, "5": 23, "6": 6}, "O": {"3": 53, "4": 13}}, "structure_before_relaxing_made_from_the_r2scan_host": {"lattice_angstrom": [[10.613, 0.201, -0.081], [0.205, 10.437, 0.081], [-0.082, 0.079, 10.507]], "positions_angstrom": {"Al1": [0.09, 1.56, 0.84], "Al2": [10.36, 4.73, 2.03], "Al3": [6.08, 9.12, 5.41], "Al4": [9.08, 7.19, 0.72], "Al5": [10.92, 10.19, 6.19], "Al6": [1.1, 4.56, 4.69], "Al7": [6.62, 8.23, 0.24], "Al8": [9.06, 8.56, 5.36], "Al9": [1.17, 6.33, 0.69], "Al10": [4.14, 3.89, 6.07], "Al11": [7.08, 5.2, 1.77], "Al12": [8.58, 2.74, 2.85], "Al13": [2.58, 0.48, 10.49], "Al14": [9.51, 4.34, 10.03], "Al15": [2.22, 7.5, 3.26], "Al16": [2.23, 0.08, 2.8], "Al17": [2.49, 2.92, 2.47], "Al18": [5.13, 1.25, 6.06], "Al19": [7.21, 7.86, 8.08], "Al20": [0.53, 5.56, 7.91], "Al21": [8.42, 10.6, 7.16], "Al22": [1.73, 3.21, 9.79], "Al23": [7.7, 0.56, 4.2], "Al24": [4.94, 3.39, 0.65], "Al25": [4.23, 6.46, 1.15], "Al26": [4.42, 6.78, 4.52], "Al27": [8.57, 10.39, 1.24], "Al28": [3.4, 0.84, 7.99], "Al29": [3.11, 9.39, 5.75], "Al30": [7.22, 7.48, 3.51], "Al31": [3.38, 5.25, 9.05], "Al32": [4.31, 8.61, 8.99], "Al33": [5.32, 0.55, 1.58], "Al34": [9.28, 2.84, 5.79], "Al35": [1.35, 7.0, 5.89], "Al36": [0.6, 8.96, 0.97], "Al37": [8.89, 1.88, 8.99], "Al38": [0.77, 8.59, 8.83], "Al39": [8.07, 4.79, 7.88], "Al40": [5.87, 0.5, 9.29], "Al41": [1.98, 2.05, 5.36], "Al42": [5.67, 2.74, 3.42], "Al43": [5.21, 6.2, 7.2], "Al44": [8.29, 5.3, 4.63], "O45": [8.32, 8.74, 7.01], "O46": [2.55, 9.13, 3.89], "O47": [5.61, 7.96, 4.1], "O48": [4.9, 7.86, 0.37], "O49": [7.68, 9.16, 4.2], "O50": [2.32, 1.61, 3.64], "O51": [1.3, 4.11, 2.92], "O52": [4.42, 4.56, 7.69], "O53": [2.65, 3.84, 5.13], "O54": [8.09, 3.51, 9.12], "O55": [4.93, 5.49, 5.53], "O56": [3.56, 0.18, 1.6], "O57": [6.92, 5.65, 3.52], "O58": [7.93, 7.68, 9.81], "O59": [6.89, 6.04, 7.9], "O60": [4.64, 10.19, 5.4], "O61": [0.76, 0.08, 1.77], "O62": [8.58, 7.0, 4.72], "O63": [9.1, 1.82, 7.19], "O64": [3.36, 1.94, 6.51], "O65": [9.35, 4.43, 3.54], "O66": [6.83, 9.94, 0.89], "O67": [7.57, 0.63, 8.7], "O68": [8.4, 4.39, 6.17], "O69": [5.33, 2.82, 5.15], "O70": [6.1, 9.01, 8.99], "O71": [10.71, 7.76, 10.08], "O72": [4.14, 6.87, 8.51], "O73": [3.13, 7.54, 5.64], "O74": [3.75, 6.57, 2.88], "O75": [10.49, 2.8, 9.6], "O76": [10.85, 8.54, 5.49], "O77": [1.85, 2.16, 0.93], "O78": [9.48, 8.92, 1.32], "O79": [8.15, 2.31, 4.53], "O80": [1.4, 6.33, 4.22], "O81": [1.78, 4.55, 8.55], "O82": [2.77, 6.14, 10.64], "O83": [0.5, 5.4, 6.19], "O84": [0.35, 2.83, 5.37], "O85": [1.73, 7.82, 1.67], "O86": [5.88, 7.9, 6.69], "O87": [1.59, 0.27, 5.76], "O88": [7.36, 7.29, 1.71], "O89": [10.36, 6.49, 1.81], "O90": [0.6, 4.6, 0.35], "O91": [8.48, 0.91, 2.59], "O92": [5.16, 1.19, 7.84], "O93": [9.6, 5.42, 8.55], "O94": [9.32, 0.88, 0.03], "O95": [9.36, 10.47, 5.44], "O96": [4.26, 3.12, 2.33], "O97": [1.21, 7.22, 7.77], "O98": [6.96, 3.41, 2.33], "O99": [9.81, 3.02, 1.61], "O100": [6.74, 0.37, 5.86], "O101": [2.28, 1.61, 9.1], "O102": [5.49, 5.13, 0.93], "O103": [5.94, 1.0, 3.18], "O104": [5.6, 1.76, 0.26], "O105": [8.56, 5.19, 0.74], "O106": [3.3, 9.5, 7.62], "O107": [3.5, 3.78, 10.14], "O108": [4.25, 10.33, 9.73], "O109": [1.6, 9.6, 10.1], "O110": [10.49, 9.99, 7.86], "F111": [0.69, 0.61, 3.62]}}, "gap_in_hse06_ev": 5.55, "gap_in_r2scan_ev": 4.45, "levels": [{"charges": "0/−1", "above_valence_edge_in_hse06_ev": 1.01, "below_conduction_edge_in_hse06_ev": 4.54, "above_valence_edge_in_r2scan_ev": 0.27, "notes_on_hse06": ["Here a carrier lies mainly on the film's atoms beyond the defect's first neighbours at charge 0, in a trap that the film has anyway or that the defect made."]}], "states_in_hse06": [{"charge": "0", "unpaired_electrons": 1, "carriers": "some trapped elsewhere in the film", "lowest_of_the_charges_tried_at_fermi_levels": "below 1.01 eV", "formation_energy_in_hse06_ev": -1.1, "formation_energy_in_r2scan_ev": -1.43, "bonds_of_the_added_F": "Al at 1.84, Al at 1.96 Å", "atoms_with_most_spin": [{"atom": "O106", "spin": 0.75, "from_the_added_atom_angstrom": 5.8, "bonds": "Al at 1.92, Al at 2.12, Al at 2.12 Å"}, {"atom": "O109", "spin": 0.16, "from_the_added_atom_angstrom": 4.9, "bonds": "Al at 1.77, Al at 1.84, Al at 1.88 Å"}, {"atom": "O60", "spin": 0.1, "from_the_added_atom_angstrom": 5.0, "bonds": "Al at 1.75, Al at 1.80, Al at 1.83 Å"}], "unpaired_electrons_tried_in_either_method": [1], "starts": {"HSE06": 2, "r²SCAN": 25}, "largest_force_ev_per_angstrom": 0.033, "relaxed_positions_of_atoms_that_moved_over_0.15_angstrom": {"Al4": [8.94, 7.1, 0.81], "Al13": [2.63, 0.12, 10.4], "Al16": [2.09, 0.28, 2.59], "Al20": [0.57, 5.4, 7.86], "Al28": [3.5, 0.96, 8.07], "Al29": [3.01, 9.49, 5.42], "Al32": [4.27, 8.54, 9.15], "Al36": [0.49, 8.75, 0.95], "Al38": [1.06, 8.4, 8.71], "O46": [2.42, 9.28, 3.68], "O50": [2.54, 1.65, 3.66], "O61": [1.14, -0.14, 0.8], "O71": [10.88, 7.84, 10.02], "O73": [3.05, 7.67, 5.42], "O77": [1.8, 2.29, 1.07], "O97": [1.33, 7.02, 7.68], "O99": [9.7, 3.09, 1.47], "O101": [2.27, 1.45, 9.19], "O106": [3.51, 9.6, 7.47], "O108": [4.43, 10.42, 9.7], "O109": [2.52, 8.98, 9.52], "O110": [10.83, 9.92, 7.94], "F111": [0.35, 0.87, 2.71]}}, {"charge": "−1", "unpaired_electrons": 0, "lowest_of_the_charges_tried_at_fermi_levels": "above 1.01 eV", "formation_energy_in_hse06_ev": -0.08, "formation_energy_in_r2scan_ev": -1.16, "correction_included_in_hse06_ev": 0.11, "bonds_of_the_added_F": "Al at 1.77, Al at 2.02 Å", "unpaired_electrons_tried_in_either_method": [0], "starts": {"HSE06": 1, "r²SCAN": 13}, "largest_force_ev_per_angstrom": 0.024, "relaxed_positions_of_atoms_that_moved_over_0.15_angstrom": {"Al1": [0.03, 1.64, 0.64], "Al5": [11.04, 10.12, 6.26], "Al13": [2.45, 0.14, 10.38], "Al16": [2.3, 0.01, 2.94], "Al23": [7.88, 0.53, 4.28], "Al27": [8.42, 10.49, 1.23], "Al32": [4.12, 8.61, 9.1], "Al33": [5.15, 0.53, 1.42], "Al36": [0.45, 8.95, 1.2], "Al38": [0.97, 8.46, 8.88], "Al42": [5.58, 2.65, 3.33], "O46": [2.85, 9.03, 3.94], "O56": [3.38, 0.13, 1.54], "O61": [0.82, 0.02, 0.44], "O71": [10.73, 7.92, 10.19], "O77": [1.73, 2.35, 0.94], "O78": [9.33, 9.02, 1.36], "O90": [0.47, 4.73, 0.35], "O94": [9.03, 1.14, 0.09], "O103": [5.75, 0.95, 3.02], "O106": [3.49, 9.59, 7.55], "O108": [4.35, 10.45, 9.79], "O109": [2.43, 8.92, 9.75], "O110": [10.77, 9.93, 7.94], "F111": [0.58, -0.39, 2.78]}}]}